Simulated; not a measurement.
{"formula": "Cs3NaSn4", "space_group": "Cmcm", "property": "Mössbauer parameters", "of": {"nucleus": "119Sn"}, "method": {"name": "r²SCAN", "program": "dft", "known_error": "In our tests its isomer shifts missed 27 measured ones by 0.12 mm/s on average, and its splittings were typically a quarter off, and too large for tin(II)."}, "notes": ["The parameters are for atoms at rest. Velocities are for the γ ray of 23.87 keV. The splitting has the sign of eQVzz, for the excited level's tabulated quadrupole moment Q of −132 mb (Stone, IAEA, INDC(NDS)-0833, 2021). A site's number counts its element's sites in the structure's order.", "The isomer shift is against CaSnO₃ or SnO₂, from the density at the nucleus by a straight line that is fitted to the measured shifts of 27 sites. How well it ranks similar crystals hasn't been tested.", "Spin–orbit coupling is left out, which can move the gradients at and beside Sn. In our tests it moved some heavy elements' by next to nothing, and Bi's in Bi₂Se₃ by over half.", "Where the asymmetry is near 1, the signs and Vzz's axis say little."], "structure": {"cell": {"a": 7.397, "b": 17.272, "c": 10.967}, "sites": [["Cs", "4c", 0, 0.2387, 0.25], ["Cs", "8f", 0, 0.3891, 0.5535], ["Na", "4a", 0, 0, 0], ["Sn", "8f", 0, 0.1697, 0.6173], ["Sn", "8g", 0.2064, 0.951, 0.25]], "relaxed_in": "r²SCAN", "starting_structure": "a calculated one, made by putting other elements into a structure from the Materials Project or the Crystallography Open Database and relaxing it with the learned potential PET-OMat"}, "values": {"sites": {"Sn1": {"isomer_shift_mm_per_s": 2.32, "quadrupole_splitting_mm_per_s": 0.24, "Vzz_1e21_V_per_m2": -2.65, "asymmetry": 0.74, "Vzz_axis": "at 42° to its shortest bond (to Sn)"}, "Sn2": {"isomer_shift_mm_per_s": 2.34, "quadrupole_splitting_mm_per_s": -0.49, "Vzz_1e21_V_per_m2": 5.27, "asymmetry": 0.88, "Vzz_axis": "at 40° to its shortest bond (to Sn)"}}, "mean_isomer_shift_mm_per_s": 2.33}, "ground_state": {"method": "r²SCAN", "program": "dft", "energy_above_hull_meV_per_atom": 0, "magnetic_order": "none"}, "notes_on_the_results": {"notes": ["By Löwdin's projections, Sn1's valence shell holds 1.55 s and 2.74 p electrons, of which the p orbital along the axis of Vzz holds 0.96 electrons, and the two across it 0.89 each on average; Sn2's valence shell holds 1.57 s and 2.82 p electrons, of which the p orbital along the axis of Vzz holds 0.84 electrons, and the two across it 0.99 each on average. These counts move charge from anions to cations, so they compare only between sites with like neighbours, and to about 0.03 electron. In our tests an imbalance of under 0.2 electron followed the gradient poorly. In a few test crystals an s electron was worth about +3.6 mm/s of shift, and a p electron −0.4.", "The remaining notes are on the crystal's structure and ground state.", "At its size, the gap in r²SCAN is typically 20 to 40% too narrow, by our tests, and can be under half the real one."]}, "run_times": {"this_property": ["r²SCAN single point with electric field gradients (16 atoms, 72 k-points): 30 s on 4 vCPUs (Intel Xeon).", "r²SCAN single point (16 atoms, 72 k-points): 69 s on 4 vCPUs (Intel Xeon).", "Together these used 6.6 vCPU-minutes."]}}